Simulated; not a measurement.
{"formula": "PtCrTaO6", "space_group": "P4_2nm", "property": "a calculation that gave no result", "of": {"calculation": "magnetocrystalline anisotropy", "settings": {"functional": "r2SCAN", "self-consistent": false}}, "method": {"name": "magnetocrystalline anisotropy, for the crystal as relaxed in r²SCAN+U (U = 1 eV on Cr)", "program": "dft"}, "notes": ["The remaining notes are on the crystal's structure and ground state.", "In our tests on oxides, the gap in r²SCAN with a U missed measured ones by 0.5 eV on average, and was about as often too wide as too narrow.", "r²SCAN+U can choose the wrong magnetic order, or give one to a crystal that really has none."], "structure": {"cell": {"a": 4.621, "c": 9.185}, "sites": [["Pt", "2a", 0, 0, 0], ["Cr", "2a", 0, 0, 0.3341], ["Ta", "2a", 0, 0, 0.6657], ["O", "4c", 0.1934, 0.1934, 0.1695], ["O", "4c", 0.1951, 0.1951, 0.5031], ["O", "4c", 0.1972, 0.1972, 0.8292]], "relaxed_in": "r²SCAN+U (U = 1 eV on Cr)", "starting_structure": "a calculated one from the Alexandria database"}, "ground_state": {"method": "r²SCAN+U", "program": "dft", "energy_above_hull_meV_per_atom": 13, "magnetic_order": "antiferromagnetic"}, "notes_on_the_results": {"notes": ["The anisotropy is not settled, since the spins' response to spin–orbit coupling comes out unstable. An unstable response may be the method's fault, or the calculated collinear order may be no minimum."]}, "run_times": {"this_calculation": ["r²SCAN single point with force-theorem magnetic anisotropy, stopped by an error, 3 runs (36 atoms, 45 k-points, spin-polarised): 2.7 to 4.2 min each on 16 vCPUs (AMD EPYC), summing to 9.7 min."]}}